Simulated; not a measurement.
{"material": "amorphous SiO₂/largely crystalline HfO₂ with an oxide layer of Th, at 3.6×10¹⁴ cations/cm²", "family": "thinner and thicker dipole layers between amorphous silica and largely crystalline hafnia", "design": {"dopant": "Th", "codopant": null, "share": 50, "cations": 4}, "added_cations_1e14_per_cm2": {"Th": 3.63}, "method": "Learned potentials made this structure. NEP89 quenched the two films, and PET-MAD relaxed them, and then, with every mass set to 25 u, melted the middle of the stack at 5000 K, held it at 3200 K for 4.5 ps, cooled it to 1400 K in 9 ps and then to 100 K, and relaxed it. r²SCAN at 500 eV (PAW, Γ point, dipole correction) then relaxed it for up to 12 steps, towards 0.12 eV/Å. Atoms tagged 0 stayed where the potentials put them, and those tagged 2 moved as one body. The undoped stacks' and crystalline oxides' values were calculated beforehand in the DFT code, with the same PAW files. A threshold shift is the vacuum step of a blank, which is the same stack with a layer of HfO₂, less this stack's. The blank's layer has as many cations as this one. What HSE06 adds to the blank is taken from a blank with eight. No cell was tested for whether bonds still join the silica to the hafnia.", "check_against_measurements": "At this dose the method failed its check. With La, Al and Y, mean shifts from the blank were 0.165 V off, where predicting no shift gives 0.166, though the three came out in the measured order. From the stack with no layer, which wasn't the check's zero, they were 0.05 V off. The measured values were interpolated or scaled from other doses, and the other elements and quantities are unchecked at this one. No measured shift was compared for Th.", "limits": "There is no silicon channel, gate metal or fixed charge, and the layer was put at the interface by hand. The potentials have no explicit long-range electrostatics. PET-MAD's energies favour large dipoles more than r²SCAN's do, so it probably exaggerates differences between layers. The slab's free faces can set its gap. The melt's height is fixed by an assumed volume for each oxide, which the added thickness mostly repeats.", "note": "This is one small glass. Its step scatters from glass to glass by 0.6 to 1.2 V, depending on the layer, so only the mean of many is a prediction. A state's shares are as the DFT code divides it among the atoms, and another division would give other shares.", "zero_of_the_shifts": "The blank only adds HfO₂ to HfO₂, which should shift nothing, yet its vacuum step lies 0.21 ± 0.05 V from that of the stack with no layer, for an unknown cause. So the zero of these shifts is unsure by about that much, and those from the blank were mostly more negative than the measured ones.", "threshold_shift_of_all_cells_V": {"mean": -0.391, "standard_error": 0.071, "cells": 128, "mean_from_the_stack_with_no_layer": -0.178}, "r2SCAN": {"vacuum_step_hafnia_less_silica_eV": -1.051, "slab_gap_eV": 4.109, "highest_filled_state_shares": {"O": 0.95, "Si": 0.0, "Hf": 0.05, "Th": 0.0}, "lowest_empty_state_shares": {"O": 0.33, "Si": 0.01, "Hf": 0.15, "Th": 0.52}, "threshold_shift_V": 0.388, "largest_force_left_eV_per_angstrom": 0.093, "dopants": {"Th": {"effective_coordination_number": 4.82, "oxygen_bond_angstrom": 2.314, "share_of_its_oxygens_on_Si": 0.37, "share_of_its_oxygens_on_Hf": 0.74}}, "Si_O_Si_bridges": 44, "oxygens_on_one_Si": 8, "O_O_bonds": 0}, "structure_from_the_learned_potentials": {"cell_angstrom": [10.5, 10.5, 28.0], "elements": "O Si Si O Si Si O O O O O O O O Si Si O Si O O Si O Si O O O O O O O O O Si Si Si Si O Si O O O O O O O O O Si Si Si O O Si O Si Si Si O O Si O Si O O O O O O O O Si O O O O Hf O Hf Hf O O Hf O O Hf O O O O O O O O O Hf O O O O Hf Hf O Hf Hf Hf O O Hf O Hf O O Hf Hf Hf O Hf O Hf Hf O Hf O O O O O O O O O O O O Hf O O Hf O O Hf Hf O O O Th O O O Th Th O O O O Th", "tags": "001111010100100111101010100001111000001110011111100001000101111000001001212112212111211222221112121212211222212222211212111111122121111222211212111111111111", "positions_angstrom": [[3.792, 8.636, 7.807], [7.759, 6.128, 6.074], [9.841, 0.985, 9.529], [7.358, 8.488, 11.417], [10.472, 8.698, 9.035], [1.649, 10.064, 10.982], [2.529, 9.743, 5.878], [3.966, 5.28, 9.984], [0.84, 8.974, 7.681], [9.68, 7.309, 9.174], [9.82, 1.981, 8.21], [0.315, 0.647, 6.19], [0.994, 8.72, 10.307], [5.934, 2.507, 5.784], [5.158, 8.145, 8.548], [6.365, 10.47, 13.619], [7.955, 3.455, 11.958], [3.164, 1.196, 9.236], [2.821, 1.695, 12.681], [5.305, 6.587, 8.166], [0.285, 3.459, 13.41], [7.894, 6.068, 7.685], [4.71, 5.286, 11.416], [7.062, 10.428, 5.738], [6.472, 2.928, 9.868], [6.581, 5.103, 5.626], [7.075, 1.338, 7.936], [5.059, 8.904, 5.5], [7.426, 7.683, 5.665], [5.101, 8.461, 10.113], [5.428, 9.777, 12.487], [6.31, 0.299, 10.264], [7.363, 4.085, 10.584], [0.003, 4.905, 6.213], [1.467, 10.311, 6.963], [2.9, 5.617, 6.007], [6.392, 8.9, 7.806], [5.436, 4.038, 6.091], [3.891, 4.002, 12.136], [4.602, 6.416, 12.529], [8.795, 1.509, 10.635], [0.161, 3.307, 6.06], [8.515, 2.015, 5.887], [6.304, 5.21, 11.061], [1.695, 9.654, 12.546], [0.69, 0.81, 10.462], [2.86, 2.556, 10.116], [8.524, 1.967, 12.156], [6.112, 1.489, 9.19], [7.073, 1.446, 6.317], [10.377, 5.223, 7.812], [4.625, 1.343, 8.515], [3.629, 8.592, 6.171], [8.582, 4.851, 9.813], [6.535, 8.962, 6.167], [9.963, 1.967, 6.59], [4.356, 5.309, 8.431], [1.198, 3.649, 12.04], [9.2, 5.596, 5.492], [2.658, 2.96, 11.688], [3.082, 10.465, 10.312], [6.093, 9.377, 11.02], [9.452, 9.967, 9.095], [1.372, 5.433, 5.539], [4.016, 4.548, 5.42], [2.956, 5.472, 7.632], [5.168, 4.098, 7.706], [2.117, 0.875, 8.036], [9.867, 2.033, 13.121], [3.246, 7.139, 5.599], [9.157, 5.873, 8.665], [7.491, 0.97, 12.91], [4.51, 7.649, 22.58], [9.48, 9.357, 16.618], [1.012, 10.463, 22.535], [6.327, 10.275, 18.432], [4.474, 9.338, 18.903], [1.012, 3.844, 21.045], [4.512, 9.095, 21.058], [1.434, 3.271, 14.576], [6.264, 5.258, 20.564], [2.945, 5.397, 18.418], [8.117, 6.653, 15.597], [6.341, 4.112, 16.633], [4.511, 3.843, 21.047], [7.996, 3.954, 18.971], [2.121, 1.956, 17.713], [6.264, 0.008, 20.574], [1.011, 5.209, 22.52], [8.009, 10.463, 22.535], [8.014, 5.21, 22.52], [2.762, 5.257, 20.564], [4.79, 6.422, 18.11], [6.684, 5.209, 13.965], [2.936, 0.339, 18.453], [8.009, 2.405, 22.576], [7.915, 9.146, 18.932], [8.009, 7.65, 22.579], [4.011, 2.678, 15.366], [6.261, 6.505, 22.15], [8.046, 4.542, 15.204], [4.51, 2.403, 22.578], [1.012, 9.097, 21.06], [1.092, 3.291, 16.696], [9.548, 5.228, 18.461], [2.762, 2.728, 20.763], [9.762, 7.982, 20.769], [8.011, 9.096, 21.059], [9.76, 0.009, 20.579], [6.231, 4.974, 18.465], [6.261, 7.982, 20.767], [2.761, 0.01, 20.576], [9.761, 6.504, 22.15], [9.76, 1.262, 22.159], [2.761, 6.505, 22.15], [1.969, 6.242, 13.674], [0.956, 7.887, 13.398], [1.011, 2.405, 22.575], [8.137, 7.939, 17.2], [6.261, 1.258, 22.157], [3.014, 9.804, 16.657], [0.889, 8.526, 17.137], [2.57, 4.692, 16.577], [4.88, 1.204, 17.788], [1.1, 8.696, 15.13], [4.439, 4.046, 18.937], [7.739, 6.347, 18.341], [9.76, 2.73, 20.765], [4.515, 10.461, 22.532], [7.647, 2.522, 15.112], [4.512, 5.209, 22.521], [2.426, 7.245, 17.658], [9.582, 7.497, 13.091], [1.285, 9.609, 18.752], [4.274, 8.088, 17.043], [9.762, 5.257, 20.563], [6.26, 2.73, 20.764], [8.01, 3.844, 21.046], [2.762, 7.983, 20.768], [1.011, 4.397, 18.716], [5.825, 2.155, 16.207], [2.761, 1.26, 22.158], [6.221, 8.77, 16.997], [1.011, 7.649, 22.579], [5.388, 0.675, 14.691], [3.743, 5.291, 14.453], [9.661, 4.482, 13.924], [9.696, 4.121, 16.747], [4.386, 7.141, 15.334], [7.43, 7.262, 13.322], [8.958, 0.659, 15.417], [10.116, 7.055, 17.716], [0.494, 1.35, 15.808], [7.344, 0.886, 17.052], [7.385, 9.434, 14.368], [2.761, 1.008, 14.738]]}, "structure_after_r2SCAN": {"cell_angstrom": [10.5, 10.5, 28.0], "elements": "O Si Si O Si Si O O O O O O O O Si Si O Si O O Si O Si O O O O O O O O O Si Si Si Si O Si O O O O O O O O O Si Si Si O O Si O Si Si Si O O Si O Si O O O O O O O O Si O O O O Hf O Hf Hf O O Hf O O Hf O O O O O O O O O Hf O O O O Hf Hf O Hf Hf Hf O O Hf O Hf O O Hf Hf Hf O Hf O Hf Hf O Hf O O O O O O O O O O O O Hf O O Hf O O Hf Hf O O O Th O O O Th Th O O O O Th", "tags": "001111010100100111101010100001111000001110011111100001000101111000001001212112212111211222221112121212211222212222211212111111122121111222211212111111111111", "positions_angstrom": [[3.792, 8.636, 7.807], [7.759, 6.128, 6.074], [9.856, 1.004, 9.533], [7.445, 8.514, 11.315], [10.479, 8.708, 9.045], [1.678, 10.106, 10.952], [2.529, 9.743, 5.878], [3.93, 5.334, 9.97], [0.84, 8.974, 7.681], [9.69, 7.314, 9.167], [9.82, 1.981, 8.21], [0.315, 0.647, 6.19], [1.022, 8.752, 10.299], [5.934, 2.507, 5.784], [5.158, 8.145, 8.548], [6.473, 10.569, 13.606], [7.927, 3.524, 11.953], [3.167, 1.226, 9.225], [2.836, 1.785, 12.63], [5.305, 6.587, 8.166], [0.382, 3.643, 13.323], [7.894, 6.068, 7.685], [4.73, 5.357, 11.374], [7.062, 10.428, 5.738], [6.471, 2.95, 9.852], [6.581, 5.103, 5.626], [7.075, 1.338, 7.936], [5.059, 8.904, 5.5], [7.426, 7.683, 5.665], [5.126, 8.492, 10.11], [5.58, 9.767, 12.505], [6.328, 0.341, 10.271], [7.356, 4.118, 10.56], [0.003, 4.905, 6.213], [1.467, 10.311, 6.963], [2.9, 5.617, 6.007], [6.392, 8.9, 7.806], [5.436, 4.038, 6.091], [3.959, 4.057, 12.104], [4.64, 6.498, 12.465], [8.836, 1.593, 10.625], [0.161, 3.307, 6.06], [8.515, 2.015, 5.887], [6.301, 5.264, 10.96], [1.76, 9.755, 12.518], [0.715, 0.844, 10.444], [2.889, 2.608, 10.071], [8.596, 2.081, 12.139], [6.109, 1.51, 9.186], [7.073, 1.446, 6.317], [10.377, 5.223, 7.812], [4.625, 1.343, 8.515], [3.629, 8.592, 6.171], [8.604, 4.848, 9.807], [6.535, 8.962, 6.167], [9.963, 1.967, 6.59], [4.356, 5.309, 8.431], [1.264, 3.788, 11.934], [9.2, 5.596, 5.492], [2.708, 3.042, 11.64], [3.113, 10.498, 10.297], [6.162, 9.397, 10.988], [9.46, 9.983, 9.116], [1.372, 5.433, 5.539], [4.016, 4.548, 5.42], [2.956, 5.472, 7.632], [5.168, 4.098, 7.706], [2.117, 0.875, 8.036], [9.96, 2.202, 13.069], [3.246, 7.139, 5.599], [9.157, 5.873, 8.665], [7.614, 1.042, 12.899], [4.678, 7.907, 22.483], [9.638, 9.562, 16.541], [1.181, 10.721, 22.438], [6.482, 10.498, 18.34], [4.636, 9.569, 18.817], [1.18, 4.101, 20.948], [4.681, 9.353, 20.961], [1.534, 3.514, 14.487], [6.432, 5.516, 20.466], [3.108, 5.625, 18.333], [8.2, 6.814, 15.54], [6.464, 4.31, 16.548], [4.68, 4.1, 20.95], [8.157, 4.181, 18.87], [2.288, 2.156, 17.582], [6.432, 0.266, 20.476], [1.18, 5.466, 22.423], [8.178, 10.72, 22.437], [8.182, 5.468, 22.423], [2.93, 5.515, 20.467], [4.949, 6.646, 18.011], [6.79, 5.352, 13.887], [3.106, 0.564, 18.375], [8.178, 2.663, 22.479], [8.076, 9.384, 18.833], [8.178, 7.907, 22.481], [4.143, 2.874, 15.235], [6.429, 6.763, 22.053], [8.168, 4.713, 15.124], [4.678, 2.661, 22.481], [1.18, 9.354, 20.963], [1.239, 3.513, 16.604], [9.707, 5.446, 18.364], [2.931, 2.986, 20.666], [9.93, 8.24, 20.671], [8.18, 9.354, 20.962], [9.929, 0.266, 20.481], [6.397, 5.208, 18.37], [6.429, 8.24, 20.67], [2.929, 0.267, 20.478], [9.929, 6.761, 22.053], [9.928, 1.519, 22.062], [2.93, 6.762, 22.053], [2.044, 6.381, 13.697], [1.055, 8.032, 13.414], [1.18, 2.663, 22.478], [8.282, 8.152, 17.116], [6.429, 1.515, 22.06], [3.178, 10.019, 16.582], [1.038, 8.744, 17.074], [2.724, 4.901, 16.499], [5.025, 1.435, 17.706], [1.291, 8.968, 15.08], [4.608, 4.287, 18.849], [7.908, 6.58, 18.282], [9.929, 2.988, 20.667], [4.684, 10.719, 22.435], [7.754, 2.712, 15.005], [4.681, 5.466, 22.423], [2.581, 7.464, 17.574], [9.667, 7.754, 13.159], [1.441, 9.839, 18.673], [4.439, 8.289, 16.932], [9.931, 5.515, 20.465], [6.428, 2.987, 20.667], [8.179, 4.102, 20.948], [2.93, 8.241, 20.671], [1.172, 4.607, 18.626], [5.926, 2.361, 16.102], [2.93, 1.517, 22.061], [6.371, 8.987, 16.927], [1.18, 7.907, 22.482], [5.491, 0.821, 14.63], [3.858, 5.426, 14.417], [9.744, 4.673, 13.787], [9.843, 4.337, 16.642], [4.578, 7.336, 15.245], [7.493, 7.427, 13.324], [9.082, 0.859, 15.352], [10.271, 7.264, 17.611], [0.639, 1.56, 15.709], [7.475, 1.1, 16.951], [7.494, 9.575, 14.397], [2.827, 1.134, 14.718]]}, "run_times": ["melt and quench of 2 cells with the learned potential PET-MAD, 64 runs (156 atoms): 2,173 to 4,870 s each on 4 vCPUs (AMD EPYC, Intel Xeon).", "r²SCAN relaxation, 128 runs (156 atoms): 116 to 802 s each on 16 vCPUs (AMD EPYC, Intel Xeon).", "HSE06 single point, 4 runs (156 atoms): 356 to 681 s each on 16 vCPUs (AMD EPYC, Intel Xeon)."]}